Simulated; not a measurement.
{"formula": "KIF4", "space_group": "I4/mcm", "property": "electric field gradients and quadrupole couplings", "method": {"name": "r²SCAN", "program": "dft", "known_error": "In our tests on 74 crystals, 83 quadrupole couplings of various elements lay typically 10% from the measured ones, and within 25% four times in five, though small ones can be far off."}, "notes": ["The gradients are for atoms at rest. Vzz is the tensor's principal value of largest size. A coupling is the size of eQVzz/h, for the isotope's tabulated quadrupole moment Q (Stone, IAEA, INDC(NDS)-0833, 2021).", "Spin–orbit coupling is left out, which can move the gradients at and beside I. In our tests it moved some heavy elements' by next to nothing, and Bi's in Bi₂Se₃ by over half.", "The remaining notes are on the crystal's structure and ground state.", "The gap of a halide in r²SCAN is typically 25 to 35% too narrow, by our tests."], "values": {"sites": {"K": {"Vzz_1e21_V_per_m2": 1.39, "asymmetry": 0.0, "isotope": "39K", "quadrupole_coupling_size_MHz": 2.03, "highest_NQR_line_MHz": 1.01}, "I": {"Vzz_1e21_V_per_m2": -229, "asymmetry": 0.0, "Vzz_axis": "at right angles to c", "isotope": "127I", "quadrupole_coupling_size_MHz": 3813, "highest_NQR_line_MHz": 1144}, "F": {"Vzz_1e21_V_per_m2": 14.9, "asymmetry": 0.2}}}, "structure": {"cell": {"a": 6.338, "c": 11.369}, "sites": [["K", "4a", 0, 0, 0.25], ["I", "4d", 0, 0.5, 0], ["F", "16l", 0.1593, 0.6593, 0.1284]], "relaxed_in": "r²SCAN", "starting_structure": "a calculated one, made by putting other elements into a structure from the Materials Project or the Crystallography Open Database and relaxing it with the learned potential PET-OMat"}, "ground_state": {"method": "r²SCAN", "program": "dft", "energy_above_hull_meV_per_atom": 0, "magnetic_order": "none"}, "notes_on_the_results": {"notes": ["Among the atoms of I, Vzz lies along 2 different directions.", "By Löwdin's projections, I's p orbital along the axis of Vzz holds 1.98 electrons, and the two across it 0.66 each on average. These counts move charge from anions to cations, so they compare only between sites with like neighbours, and to about 0.03 electron. In our tests such counts followed large changes of a gradient, but not always those of about 10%."]}, "run_times": {"this_property": ["r²SCAN single point with electric field gradients (12 atoms, 200 k-points): 16 s on 4 vCPUs (Intel Xeon).", "r²SCAN single point (12 atoms, 200 k-points): 23 s on 4 vCPUs (Intel Xeon).", "Together these used 2.6 vCPU-minutes."]}}